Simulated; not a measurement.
{"formula": "Tl3Mg2US6", "space_group": "C2/m", "property": "electric field gradients and quadrupole couplings", "method": {"name": "r²SCAN", "program": "dft", "known_error": "In our tests on 74 crystals, none a known magnet or with a U, 83 quadrupole couplings lay typically 10% from the measured ones, but small ones can be far off, and in four salts with nearly degenerate d orbitals Fe's Mössbauer splittings were mostly 1.6 to 3 times too large."}, "notes": ["The gradients are for atoms at rest. Vzz is the tensor's principal value of largest size. A coupling is the size of eQVzz/h, for the isotope's tabulated quadrupole moment Q (Stone, IAEA, INDC(NDS)-0833, 2021). A site's number counts its element's sites in the structure's order.", "Spin–orbit coupling is left out, which can move the gradients at and beside Tl and U. In our tests it moved some heavy elements' by next to nothing, and Bi's in Bi₂Se₃ by over half.", "We haven't compared a gradient at Tl1 and Tl2 with measurement, so the known error doesn't cover it.", "The gradients are those of the magnetic state, whose order, uneven filling of the orbitals or slight distortion can give a site a gradient or an asymmetry that the structure's symmetry forbids. Where it makes a site's atoms differ, the largest is given. An NQR line leaves out the hyperfine field of that order, which would split it.", "The remaining notes are on the crystal's structure and ground state.", "A partly filled 5f shell has several states in r²SCAN, and a calculation can end in one that is up to 0.1 eV per atom above the lowest, with another gap and another ranking of the magnetic orders.", "The ground state's moments on uranium are the spins alone, without the orbital moments that spin–orbit coupling brings. The real moments on uranium, and their order, may be quite different, or they may vanish.", "r²SCAN puts the filled 5f levels of uranium too high and the empty ones too low, so the real gap may be much wider than r²SCAN's.", "With spin–orbit coupling a gap in r²SCAN is usually too narrow, so it needn't be nearer the real one than the gap without.", "r²SCAN can choose the wrong magnetic order, or give one to a crystal that really has none."], "caution": "Some of these results are doubtful; see the notes after them.", "values": {"sites": {"Tl1": {"Vzz_1e21_V_per_m2": -9.28, "asymmetry": 0.18}, "Tl2": {"Vzz_1e21_V_per_m2": -9.09, "asymmetry": 0.09}, "Mg": {"Vzz_1e21_V_per_m2": 0.171, "asymmetry": 0.47, "Vzz_axis": "at 66° to its shortest bond (to S)", "isotope": "25Mg", "quadrupole_coupling_size_MHz": 0.824, "highest_NQR_line_MHz": 0.238}, "U": {"Vzz_1e21_V_per_m2": null}, "S1": {"Vzz_1e21_V_per_m2": 2.0, "asymmetry": 0.74, "isotope": "33S", "quadrupole_coupling_size_MHz": 3.36, "highest_NQR_line_MHz": 1.83}, "S2": {"Vzz_1e21_V_per_m2": 1.86, "asymmetry": 0.84, "isotope": "33S", "quadrupole_coupling_size_MHz": 3.12, "highest_NQR_line_MHz": 1.74}}}, "structure": {"cell": {"a": 6.658, "b": 11.537, "c": 7.83, "beta": 106.38}, "sites": [["Tl", "2a", 0, 0, 0], ["Tl", "4g", 0, 0.3319, 0], ["Mg", "4h", 0, 0.1666, 0.5], ["U", "2d", 0, 0.5, 0.5], ["S", "4i", 0.2339, 0, 0.6933], ["S", "8j", 0.2291, 0.3349, 0.6911]], "relaxed_in": "r²SCAN", "starting_structure": "a calculated one from the Alexandria database"}, "ground_state": {"method": "r²SCAN", "program": "dft", "energy_above_hull_meV_per_atom": 0, "magnetic_order": "antiferromagnetic"}, "notes_on_the_results": {"notes": ["In 10²¹ V/m², Vzz comes out as +6.8 (asymmetry 0.20) at U. That isn't given as a value, since the f shell may be partly filled, and this calculation can't be relied on for which of its orbitals are filled.", "Where the asymmetry is near 1, Vzz's sign and axis say little."]}, "run_times": {"this_property": ["r²SCAN single point with electric field gradients (24 atoms, 80 k-points, spin-polarised): 26 s on 16 vCPUs (Intel Xeon)."]}}